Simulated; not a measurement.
{"material": "Hf0.5Zr0.5O2 with Al on 6.25% of the cation sites, Y on 6.25% of the cation sites and compensating vacancies on 3.12% of the O sites, stress-free", "wanted": "its permittivity, stiffness and piezoelectric constants", "series": ["Hf0.5Zr0.5O2 with n Al on cation sites, n Y on cation sites and n anion vacancies, in a cell of 32 formula units, stress-free: the number n changes", "Fluorite oxides with 2 Al on cation sites, 2 Y on cation sites and 2 anion vacancies, in a cell of 32 formula units, stress-free: the host changes", "Hf0.5Zr0.5O2 with 2 Al on cation sites, 2 X on cation sites and 2 anion vacancies, in a cell of 32 formula units, stress-free: the element X changes"], "method": "Plane-wave PAW DFT in our DFT code, at 0 K, in a neutral periodic cell of 32 formula units, Hf14Zr14Al2Y2O62, with a smooth cutoff centred at 570 eV (510 in HSE06). Structures were searched with the learned potential PET-MAD, and relaxed on the forces of r²SCAN+rVV10. The cations are in one fixed quasi-random arrangement. Vacancies and guest anions are on the lowest sites that a search of each stress-free phase found. The search for the tetragonal phase leans against forms in which Hf and Zr lose their eighth bond, so such a form can lie lower. The cell's edges are relaxed and its angles held, but for the monoclinic one. Values in r²SCAN, PBEsol, LDA and HSE06 are each relaxed again in that functional, on its own lattice. Gaps are between the last filled and the first empty level on four k-points that include Γ, after a search for lower electronic states. Optical permittivities and Born charges are by perturbation theory, on k-points that our DFT code refines. The ions' harmonic response, the stiffness and the Berry phases are by finite differences on the k-point (¼, ¼, ¼), and in HSE06 on those four points.", "definitions": "Permittivities are relative and at fixed strain, stiffnesses are at fixed field, and piezoelectric constants are the proper ones. All are those of one domain, with no part from moving walls, hopping defects or a change of phase. Axes 1, 2 and 3 are x, y and z, which lie along or near each cell's a, b and c. In the polar phase a is the long axis, and c points along the polarisation as counted from the fluorite structure. The tetragonal phase has a cell like the fluorite's, and its fourfold axis is that of its largest shift, which is usually a. d33f is along c, with the plane across it clamped. A mean is a third of the trace. The effective polar frequency is that at which one vibration with all the Born charges' strength would give the ions' part of the permittivity. The shifts are means along axis 3, for a field or a strain along it, and linearity is tested only there. Coordinations are Hoppe's effective ones.", "known_errors": ["Mean errors of r²SCAN+rVV10 against measurements at room temperature, with marks that were set beforehand: monoclinic and polar fluorites' static permittivity, 17% on 4 values (mark 25%); bulk yttria-stabilised zirconia's static permittivity, 21% on 4 values (mark 20%) and 44% on 1 change with doping, which misses; doped tetragonal and cubic films' static permittivity, 41% on 6 values (mark 25%), which misses; yttria-stabilised zirconia's optical permittivity, 9% on 1 value (mark 10%).", "For HfO2 and its alloys alone, the sizes were off by these amounts: static permittivity −31 to +145% (8 values).", "For ZrO2 and its alloys alone, the sizes were off by these amounts: static permittivity −11 to +27% (6 values); optical permittivity +9% (1 value).", "Laboratories differ by up to about half on these permittivities. Stiffnesses, piezoelectric constants, strained films and uncompensated vacancies weren't checked against measurements.", "Against denser k-meshes, in one or two doped cells, the semilocal permittivities, stiffnesses and e33 moved by 0.2% at most, and the shears' e by under 2%, but the one k-point splits tetragonal HfO2's two equal principal values by up to 6%.", "In 16 polar cells VASP, along our DFT code's patterns of shifts, differed on average by 2.9% in the ions' part of ε33, 3.7% in e33 and 0.6% in C33.", "In 3 doped hafnias, the standard deviation between two or three quasi-random arrangements was 0 to 2% in the monoclinic phase's mean static permittivity, 1 to 5% in the polar one's, 18 to 39% in the tetragonal one's and 7 to 43% in e33.", "In 5 doped zirconias, the standard deviation between two or three quasi-random arrangements was 0 to 1% in the monoclinic phase's mean static permittivity, 1 to 10% in the polar one's, 2 to 7% in the tetragonal one's and 3 to 32% in e33."], "doubts": ["Some of these results are doubtful; see the notes after them."], "phases": {"polar orthorhombic (Pca2₁)": {"mean_static_permittivity": {"r²SCAN+rVV10": 26.2, "r²SCAN": 26.6, "PBEsol": 26.6, "LDA": 27.4, "HSE06": 28.4}, "static_permittivity_11_22_33": {"r²SCAN+rVV10": [20.4, 26.0, 32.3], "r²SCAN": [20.8, 26.9, 32.1], "PBEsol": [21.6, 27.2, 31.1], "LDA": [21.4, 26.5, 34.2], "HSE06": [20.2, 27.2, 37.8]}, "mean_optical_permittivity": {"r²SCAN+rVV10": 4.73, "r²SCAN": 4.7, "PBEsol": 5.14, "LDA": 5.15, "HSE06": 4.4}, "e33_C_per_m2": {"r²SCAN+rVV10": -1.85, "r²SCAN": -1.53, "PBEsol": -1.81, "LDA": -2.27, "HSE06": -1.56}, "e31_C_per_m2": {"r²SCAN+rVV10": -0.53, "r²SCAN": -0.72, "PBEsol": -0.87, "LDA": -0.11, "HSE06": -0.13}, "e32_C_per_m2": {"r²SCAN+rVV10": -1.59, "r²SCAN": -1.47, "PBEsol": -1.46, "LDA": -1.59, "HSE06": -1.77}, "e15_C_per_m2": {"r²SCAN+rVV10": -0.26, "r²SCAN": -0.24, "PBEsol": -0.3, "LDA": -0.35, "HSE06": -0.19}, "e24_C_per_m2": {"r²SCAN+rVV10": 1.14, "r²SCAN": 1.15, "PBEsol": 1.0, "LDA": 1.26, "HSE06": 1.27}, "d33_pm_per_V": {"r²SCAN+rVV10": -4.6, "r²SCAN": -3.3, "PBEsol": -4.8, "LDA": -8.8, "HSE06": -3.7}, "d31_pm_per_V": {"r²SCAN+rVV10": 1.4, "r²SCAN": 0.2, "PBEsol": -0.7, "LDA": 0.9, "HSE06": 2.9}, "d32_pm_per_V": {"r²SCAN+rVV10": -3.3, "r²SCAN": -3.1, "PBEsol": -2.3, "LDA": -0.7, "HSE06": -5.3}, "d15_pm_per_V": {"r²SCAN+rVV10": -5.6, "r²SCAN": -4.7, "PBEsol": -6.7, "LDA": -24.1, "HSE06": -4.0}, "d24_pm_per_V": {"r²SCAN+rVV10": 25.5, "r²SCAN": 23.0, "PBEsol": 21.2, "LDA": 69.4, "HSE06": 26.7}, "d33f_pm_per_V": {"r²SCAN+rVV10": -5.42, "r²SCAN": -4.32, "PBEsol": -5.82, "LDA": -8.63, "HSE06": -4.73}, "C11_C22_C33_GPa": {"r²SCAN+rVV10": [327, 381, 367], "r²SCAN": [315, 378, 371], "PBEsol": [316, 365, 349], "LDA": [334, 387, 362], "HSE06": [304, 384, 382]}, "C23_C13_C12_GPa": {"r²SCAN+rVV10": [130, 113, 145], "r²SCAN": [130, 107, 136], "PBEsol": [125, 108, 138], "LDA": [135, 124, 161], "HSE06": [130, 106, 136]}, "C44_C55_C66_GPa": {"r²SCAN+rVV10": [58, 56, 94], "r²SCAN": [60, 53, 90], "PBEsol": [57, 51, 94], "LDA": [43, 54, 93], "HSE06": [58, 46, 83]}, "Hill_bulk_and_shear_moduli_GPa": {"r²SCAN+rVV10": [203, 80], "r²SCAN": [198, 80], "PBEsol": [193, 78], "LDA": [203, 63], "HSE06": [197, 76]}, "gap_eV": {"r²SCAN+rVV10": 4.01, "r²SCAN": 4.05, "PBEsol": 3.53, "LDA": 3.5, "HSE06": 5.2}, "lattice_constants_A": {"r²SCAN+rVV10": [5.232, 5.05, 5.063], "r²SCAN": [5.25, 5.06, 5.077], "PBEsol": [5.225, 5.043, 5.056], "LDA": [5.175, 5.006, 5.014], "HSE06": [5.239, 5.055, 5.071]}, "what_explains_them_in_r²SCAN+rVV10": {"volume_per_cation_site_A3": 33.44, "density_g_per_cm3": 7.759, "by_element": {"Al": {"coordination": 5.1, "bond_A": 1.914, "bader_charge_e": 2.59, "mean_born_charge_e": 3.38, "shift_against_O_pm_per_MV_per_cm": 0.77, "shift_against_O_pm_per_percent_of_strain": -1.88}, "Hf": {"coordination": 6.5, "bond_A": 2.123, "bader_charge_e": 2.72, "mean_born_charge_e": 5.16, "shift_against_O_pm_per_MV_per_cm": 1.34, "shift_against_O_pm_per_percent_of_strain": -1.12}, "Zr": {"coordination": 6.4, "bond_A": 2.132, "bader_charge_e": 2.68, "mean_born_charge_e": 5.26, "shift_against_O_pm_per_MV_per_cm": 1.3, "shift_against_O_pm_per_percent_of_strain": -1.33}, "Y": {"coordination": 6.2, "bond_A": 2.262, "bader_charge_e": 2.24, "mean_born_charge_e": 4.0, "shift_against_O_pm_per_MV_per_cm": 1.5, "shift_against_O_pm_per_percent_of_strain": -1.4}, "O": {"coordination": 3.3, "bond_A": 2.116, "bader_charge_e": -1.38, "mean_born_charge_e": -2.59}}, "largest_shear_stress_that_the_held_shape_leaves_GPa": 1.4, "anions'_mean_polar_shift_A": 0.236, "vacancies'_and_guest_anions'_sites": [{"what": "anion vacancy", "bonded_sites": ["Al", "Zr", "Zr"], "nearest_dopant_A": 2.1, "nearest_vacancy_A": 5.8}, {"what": "anion vacancy", "bonded_sites": ["Al", "Hf", "Hf", "Y"], "nearest_dopant_A": 2.1, "nearest_vacancy_A": 5.8}], "effective_polar_frequency_per_cm": 276, "ions'_part_of_the_permittivity_33": {"linear": 27.6, "between fields of ±1 MV/cm": 29.0}, "with_the_ions_clamped": {"e33_C_per_m2": 0.56, "C33_GPa": 434}, "ions'_part_of_e33_C_per_m2": {"linear": -2.4, "between strains of ±0.5%": -2.41}}}, "tetragonal (P4₂/nmc)": {"mean_static_permittivity": {"r²SCAN+rVV10": 26.8, "r²SCAN": 27.6, "PBEsol": 28.4, "LDA": 26.7, "HSE06": 26.9}, "static_permittivity's_principal_values": {"r²SCAN+rVV10": [23.7, 26.3, 30.4], "r²SCAN": [24.0, 27.5, 31.4], "PBEsol": [25.2, 28.0, 32.0], "LDA": [24.2, 26.2, 29.6], "HSE06": [23.2, 26.8, 30.7]}, "mean_optical_permittivity": {"r²SCAN+rVV10": 4.7, "r²SCAN": 4.68, "PBEsol": 5.11, "LDA": 5.12, "HSE06": 4.39}, "Hill_bulk_and_shear_moduli_GPa": {"r²SCAN+rVV10": [211, 84]}, "gap_eV": {"r²SCAN+rVV10": 4.45, "r²SCAN": 4.45, "PBEsol": 3.97, "LDA": 3.98, "HSE06": 5.65}, "lattice_constants_A": {"r²SCAN+rVV10": [5.146, 5.098, 5.091], "r²SCAN": [5.161, 5.11, 5.104], "PBEsol": [5.136, 5.091, 5.085], "LDA": [5.089, 5.049, 5.043], "HSE06": [5.152, 5.102, 5.095]}, "share_of_Hf_and_Zr_with_eight_bonds_of_those_that_vacancies_allow": {"r²SCAN+rVV10": 0.43, "r²SCAN": 0.43, "PBEsol": 0.43, "LDA": 0.43, "HSE06": 0.43}, "what_explains_them_in_r²SCAN+rVV10": {"volume_per_cation_site_A3": 33.39, "density_g_per_cm3": 7.77, "by_element": {"Al": {"coordination": 4.2, "bond_A": 1.827, "bader_charge_e": 2.58, "mean_born_charge_e": 3.14, "shift_against_O_pm_per_MV_per_cm": 0.82}, "Hf": {"coordination": 6.7, "bond_A": 2.133, "bader_charge_e": 2.73, "mean_born_charge_e": 5.16, "shift_against_O_pm_per_MV_per_cm": 0.82}, "Zr": {"coordination": 6.5, "bond_A": 2.142, "bader_charge_e": 2.69, "mean_born_charge_e": 5.3, "shift_against_O_pm_per_MV_per_cm": 0.97}, "Y": {"coordination": 7.0, "bond_A": 2.316, "bader_charge_e": 2.26, "mean_born_charge_e": 3.97, "shift_against_O_pm_per_MV_per_cm": 0.94}, "O": {"coordination": 3.3, "bond_A": 2.119, "bader_charge_e": -1.38, "mean_born_charge_e": -2.59}}, "largest_shear_stress_that_the_held_shape_leaves_GPa": 1.8, "anions'_mean_tetragonal_shift_along_a_b_c_A": [0.17, 0.13, 0.1], "vacancies'_and_guest_anions'_sites": [{"what": "anion vacancy", "bonded_sites": ["Hf", "Hf", "Zr", "Zr"], "nearest_dopant_A": 4.0, "nearest_vacancy_A": 5.3}, {"what": "anion vacancy", "bonded_sites": ["Al", "Hf", "Zr", "Zr"], "nearest_dopant_A": 2.1, "nearest_vacancy_A": 5.3}], "effective_polar_frequency_per_cm": 271, "ions'_part_of_the_permittivity_33": {"linear": 22.3, "between fields of ±1 MV/cm": 22.3}}}, "monoclinic (P2₁/c)": {"mean_static_permittivity": {"r²SCAN+rVV10": 18.0, "r²SCAN": 18.3, "PBEsol": 18.8, "LDA": 18.0, "HSE06": 17.7}, "static_permittivity's_principal_values": {"r²SCAN+rVV10": [15.5, 18.7, 19.6], "r²SCAN": [15.9, 19.0, 20.1], "PBEsol": [16.3, 19.6, 20.7], "LDA": [15.5, 18.7, 19.7], "HSE06": [15.7, 18.2, 19.3]}, "mean_optical_permittivity": {"r²SCAN+rVV10": 4.54, "r²SCAN": 4.51, "PBEsol": 4.91, "LDA": 4.92, "HSE06": 4.22}, "Hill_bulk_and_shear_moduli_GPa": {"r²SCAN+rVV10": [174, 88]}, "gap_eV": {"r²SCAN+rVV10": 4.13, "r²SCAN": 4.16, "PBEsol": 3.67, "LDA": 3.64, "HSE06": 5.3}, "lattice_constants_A": {"r²SCAN+rVV10": [5.277, 5.141, 5.186], "r²SCAN": [5.308, 5.163, 5.186], "PBEsol": [5.281, 5.143, 5.177], "LDA": [5.226, 5.097, 5.142], "HSE06": [5.309, 5.165, 5.171]}, "what_explains_them_in_r²SCAN+rVV10": {"angles_deg": [90.0, 90.0, 99.3], "volume_per_cation_site_A3": 34.71, "density_g_per_cm3": 7.474, "by_element": {"Al": {"coordination": 5.2, "bond_A": 1.913, "bader_charge_e": 2.59, "mean_born_charge_e": 3.3, "shift_against_O_pm_per_MV_per_cm": 0.59}, "Hf": {"coordination": 6.5, "bond_A": 2.12, "bader_charge_e": 2.71, "mean_born_charge_e": 5.1, "shift_against_O_pm_per_MV_per_cm": 0.54}, "Zr": {"coordination": 6.5, "bond_A": 2.129, "bader_charge_e": 2.67, "mean_born_charge_e": 5.16, "shift_against_O_pm_per_MV_per_cm": 0.59}, "Y": {"coordination": 6.8, "bond_A": 2.257, "bader_charge_e": 2.24, "mean_born_charge_e": 3.91, "shift_against_O_pm_per_MV_per_cm": 0.44}, "O": {"coordination": 3.3, "bond_A": 2.114, "bader_charge_e": -1.37, "mean_born_charge_e": -2.55}}, "largest_shear_stress_that_the_held_shape_leaves_GPa": 1.2, "vacancies'_and_guest_anions'_sites": [{"what": "anion vacancy", "bonded_sites": ["Al", "Hf", "Hf"], "nearest_dopant_A": 2.1, "nearest_vacancy_A": 2.8}, {"what": "anion vacancy", "bonded_sites": ["Al", "Hf", "Zr"], "nearest_dopant_A": 2.0, "nearest_vacancy_A": 2.8}], "effective_polar_frequency_per_cm": 342, "ions'_part_of_the_permittivity_33": {"linear": 14.2, "between fields of ±1 MV/cm": 14.2}}}}, "changes": {"from": "Hf0.5Zr0.5O2, stress-free", "the polar phase's mean static permittivity": {"r²SCAN+rVV10": 3.3, "r²SCAN": 3.0, "PBEsol": 2.4, "LDA": 4.7, "HSE06": 5.7, "methods_agree_on_the_sign": "yes"}, "the polar phase's e33, in C/m²": {"r²SCAN+rVV10": -0.33, "r²SCAN": -0.16, "PBEsol": -0.37, "LDA": -0.66, "HSE06": -0.21, "methods_agree_on_the_sign": "yes"}, "the polar phase's d33 with its plane clamped, in pm/V": {"r²SCAN+rVV10": -1.54, "r²SCAN": -0.84, "PBEsol": -2.0, "LDA": -4.47, "HSE06": -1.41, "methods_agree_on_the_sign": "yes"}, "the tetragonal phase's mean static permittivity": {"r²SCAN+rVV10": -33.4, "r²SCAN": -49.7, "PBEsol": -35.0, "LDA": -19.5, "HSE06": -36.0, "methods_agree_on_the_sign": "yes"}, "the monoclinic phase's mean static permittivity": {"r²SCAN+rVV10": -0.5, "r²SCAN": -0.5, "PBEsol": -0.6, "LDA": -0.5, "HSE06": -0.4, "methods_agree_on_the_sign": "yes"}}, "r²SCAN+rVV10_structure_of_the_polar_phase": {"cell_A": [[10.464, 0.0, 0.0], [0.0, 10.099, 0.0], [0.0, 0.0, 10.125]], "fractional_positions": {"Al": "0.9976 0.9948 0.9859; 0.4729 0.5044 0.4915", "Hf": "0.9861 0.9863 0.5047; 0.0200 0.7641 0.2426; 0.9891 0.4922 0.4942; 0.0122 0.2571 0.7535; 0.7297 0.7537 0.5025; 0.7488 0.2456 0.4869; 0.5145 0.7578 0.7513; 0.5155 0.7527 0.2522; 0.4779 0.4944 0.0027; 0.5031 0.2473 0.7492; 0.2694 0.9873 0.2539; 0.2377 0.7578 0.0013; 0.2336 0.7578 0.5025; 0.2307 0.2561 0.0015", "Zr": "0.0161 0.7589 0.7569; 0.9831 0.4899 0.9984; 0.0148 0.2517 0.2459; 0.7669 0.9904 0.7567; 0.7650 0.9809 0.2602; 0.7369 0.7585 0.9973; 0.7668 0.4959 0.2561; 0.7263 0.2775 0.9858; 0.4905 0.9925 0.0092; 0.4859 0.9952 0.5066; 0.2631 0.9910 0.7596; 0.2730 0.4960 0.7428; 0.2641 0.4913 0.2549; 0.2348 0.2539 0.4963", "Y": "0.7600 0.5019 0.7358; 0.5139 0.2653 0.2617", "O": "0.8695 0.8569 0.8760; 0.8834 0.8509 0.6250; 0.8681 0.8475 0.3726; 0.8986 0.9081 0.1172; 0.9314 0.5955 0.8244; 0.8251 0.5902 0.5492; 0.9405 0.5886 0.3108; 0.8195 0.5959 0.0773; 0.8671 0.3588 0.8686; 0.8843 0.3508 0.6151; 0.8695 0.3560 0.3665; 0.8766 0.3441 0.1178; 0.9223 0.0981 0.8539; 0.8228 0.0853 0.5812; 0.9273 0.0935 0.3335; 0.6156 0.9014 0.8771; 0.6326 0.8893 0.6282; 0.6165 0.8918 0.3797; 0.6430 0.8856 0.1302; 0.6778 0.6718 0.8272; 0.5737 0.6379 0.5810; 0.6848 0.6631 0.3211; 0.5648 0.6592 0.0727; 0.6045 0.3919 0.8656; 0.6225 0.4019 0.4211; 0.6309 0.4035 0.1232; 0.6785 0.1644 0.8143; 0.5792 0.1701 0.5745; 0.6896 0.1522 0.3252; 0.6118 0.1395 0.0762; 0.3677 0.8568 0.8791; 0.3825 0.8612 0.6275; 0.3678 0.8509 0.3790; 0.3925 0.8591 0.1295; 0.4295 0.5970 0.8312; 0.3239 0.5951 0.5653; 0.4390 0.5861 0.3259; 0.3169 0.5950 0.0793; 0.3579 0.3535 0.8718; 0.4272 0.3890 0.6303; 0.3614 0.3675 0.3888; 0.3770 0.3598 0.1222; 0.4270 0.0927 0.8395; 0.3340 0.1125 0.5993; 0.4263 0.0873 0.3401; 0.3280 0.0991 0.0846; 0.1131 0.9007 0.8865; 0.1352 0.8940 0.6289; 0.1162 0.8953 0.3774; 0.1505 0.8817 0.1327; 0.1863 0.6633 0.8207; 0.0716 0.6545 0.5750; 0.1809 0.6611 0.3233; 0.0648 0.6622 0.0665; 0.1124 0.3931 0.8724; 0.1416 0.3872 0.6227; 0.1146 0.3894 0.3714; 0.1298 0.3887 0.1229; 0.1759 0.1571 0.8279; 0.0694 0.1502 0.5801; 0.1809 0.1544 0.3261; 0.0628 0.1403 0.0739"}}, "notes_on_the_results": {"doubts": ["The polar phase's softest strain has a modulus of 41 GPa in r²SCAN+rVV10, 47 GPa in r²SCAN, 42 GPa in PBEsol, 15 GPa in LDA and 40 GPa in HSE06, so the constants d that involve it are uncertain.", "In every method the tetragonal cell has distorted with the cell's own period, and only 43% of the Hf and Zr that could have eight bonds keep them. That can halve its permittivity."]}, "run_times": ["one phase's search with PET-MAD, and its r²SCAN+rVV10 relaxations in our DFT code, 6 runs (94 atoms): 1,001 to 5,513 s each on 8 vCPUs (AMD EPYC).", "r²SCAN+rVV10 relaxations and responses to fields and strains, for 3 phases, in our DFT code (94 atoms): 2,964 s on 16 vCPUs (AMD EPYC).", "the phases relaxed again in r²SCAN, in our DFT code, with steps from PET-MAD (94 atoms): 199 s on 8 vCPUs (AMD EPYC).", "r²SCAN relaxations and responses to fields and strains, for 3 phases, in our DFT code (94 atoms): 3,281 s on 16 vCPUs (AMD EPYC).", "the phases relaxed again in PBEsol, in our DFT code, with steps from PET-MAD (94 atoms): 290 s on 8 vCPUs (AMD EPYC).", "PBEsol relaxations and responses to fields and strains, for 3 phases, in our DFT code (94 atoms): 3,268 s on 16 vCPUs (Intel Xeon).", "the phases relaxed again in LDA, in our DFT code, with steps from PET-MAD (94 atoms): 335 s on 8 vCPUs (AMD EPYC).", "LDA relaxations and responses to fields and strains, for 3 phases, in our DFT code (94 atoms): 978 s on 16 vCPUs (AMD EPYC).", "HSE06 relaxations and responses to fields and strains, for 3 phases, in our DFT code (94 atoms): 408 s on one H200."]}